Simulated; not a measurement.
{"formula": "Sc12Co6Sb", "space_group": "Im-3", "property": "magnetic ordering temperature, exchange couplings and magnons", "method": {"name": "r²SCAN linear response, with a classical Monte Carlo", "program": "The DFT code and UppASD 6.0.2"}, "notes": ["The spins are turned slightly, with all the electrons free to relax, and the energy is mapped on E = −Σ J e·e over pairs of unit vectors, so a positive J favours parallel spins.", "The Curie–Weiss temperature is much rougher than an ordering temperature, and can have the wrong sign where couplings compete.", "A coupling's neighbours are the number of such pairs that an atom of its first site has, on average.", "The values leave out spin–orbit coupling.", "The remaining notes are on the crystal's structure and ground state.", "r²SCAN puts the magnetic metals Cr, Fe and Co too low in energy beside many of their compounds, so one that has been made can seem unstable, most of all where that element is among its competing phases."], "caution": "Some of these results are doubtful; see the notes after them.", "structure": {"cell": {"a": 8.984}, "sites": [["Sc", "24g", 0, 0.1996, 0.2981], ["Co", "12e", 0.1189, 0, 0.5], ["Sb", "2a", 0, 0, 0]], "relaxed_in": "r²SCAN", "starting_structure": "a calculated one from the Alexandria database"}, "values": {"curie_temperature_K": 146, "mean_field_temperature_K": 211, "curie_weiss_temperature_K": 211, "model_keeps_the_order": true, "magnon_bandwidth_meV": 272, "mean_spins_by_hirshfeld_partitioning_μB": {"Co": 0.62}, "chief_couplings": [{"pair": "Co–Co", "distance_Å": 2.14, "neighbours": 1, "J_meV": 22.4}, {"pair": "Co–Co", "distance_Å": 3.59, "neighbours": 4, "J_meV": 1.4}, {"pair": "Co–Co", "distance_Å": 5.66, "neighbours": 4, "J_meV": 3.6}, {"pair": "Co–Co", "distance_Å": 5.75, "neighbours": 8, "J_meV": 1.0}, {"pair": "Co–Co", "distance_Å": 6.78, "neighbours": 4, "J_meV": -0.9}, {"pair": "Co–Co", "distance_Å": 6.85, "neighbours": 1, "J_meV": -1.7}, {"pair": "Co–Co", "distance_Å": 8.98, "neighbours": 2, "J_meV": 2.2}, {"pair": "Co–Co", "distance_Å": 8.98, "neighbours": 4, "J_meV": 0.4}]}, "ground_state": {"method": "r²SCAN", "program": "dft", "energy_above_hull_meV_per_atom": 42, "magnetic_order": "ferrimagnetic", "kind_of_order_is_decided_in_this_method": false}, "notes_on_the_results": {"notes": ["In this calculation it is a metal. The moment on Sc (0.22 μB) counts as induced, and not as a spin. Induced moments are by Hirshfeld's partitioning. The spins of Co are given the atoms' own moments, by Hirshfeld's partitioning, since the DFT code's figure for the moment that turns with each is much smaller, or of the other sign. The magnons depend on that choice, and are rough.", "All of one atom's couplings add up to: Co +54.5 meV. The model fades them out between 12 and 24 Å, and each sum is of the faded ones, though the chief couplings are given whole.", "In the model this order is stable against every small turn, so no spiral, canting or other order lies lower. But the DFT code, with all the couplings that its k-mesh gives and none faded out, warned that the order is unstable. So it is doubtful that the order holds, though the model keeps it.", "Moments this small change their size as they turn, which the model leaves out, so the temperatures may be wrong by a factor of two or more.", "The magnons are from linear spin-wave theory without anisotropy, and the stiffness D of ħω = Dq² is 1570 meV Å². That is an exchange stiffness A of 1.8 pJ/m. The stiffness is for the crystal's own net moment, which is 0.28 times the sum of the model's spins. With the two so far apart, neither stiffness is given as a value. The higher magnons would be broadened by the electrons' spin flips. The model holds these small moments at a fixed size, so its magnons may be far off.", "The response is on a k-mesh of 256 points, with a smearing of 0.1 eV.", "A metal's distant couplings converge slowly. In our test on 142 metals of up to 16 atoms, by the force theorem, a k-mesh 1.5 times as fine, with the couplings faded out by 36 Å, changed the mean-field temperature by a median 1%. It changed those stiffnesses and magnon speeds that we would give as values by a median 3%, and one in ten by over 14%, and it reversed the order's stability against small turns in 9 of the metals.", "The remaining notes are on the crystal's structure and ground state.", "The magnetic order is undecided, since the lowest states are too close to rank with confidence. DFT often gives a metal weak moments that the real one lacks, so this one's may not be real."]}, "run_times": {"this_property": ["r²SCAN single point (19 atoms, 4×4×4 k-mesh, spin-polarised, light settings): 33 s on 4 vCPUs (Intel Xeon).", "r²SCAN single point with exchange couplings (19 atoms, 256 k-points, spin-polarised): 19 min on 16 vCPUs (Intel Xeon).", "UppASD, classical Heisenberg Monte Carlo temperature scan with the model's ground state and spin waves (6 spins and 2,895 couplings per cell, supercells of some thousands of spins): 7.4 min on 2 vCPUs (AMD EPYC).", "Together these used 5.3 vCPU-hours."]}}